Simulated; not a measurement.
{"formula": "Tm2Fe17C3", "space_group": "R-3m", "property": "orbital make-up of the electronic states", "method": {"name": "r²SCAN, with Löwdin's projections of the states", "program": "our DFT code", "known_error": "In our tests on 61 crystals, our DFT code and VASP agreed within 0.05 eV on a centre and 1 point on a share nine times in ten, but another choice of orbitals often changes a share by 10 to 60% of itself, and typically moves a centre by 0.1 eV, or by 0.3 for an early metal's d and 0.7 for a metal's p."}, "notes": ["Our DFT code projects the states on free atoms' orbitals, made orthogonal by Löwdin's method, and our own script averages over energy, so counts and shares are approximate.", "A shell's centre is the mean energy of the middle 80% of its filled states, over all its element's atoms, and its marks are the means around their 10% and 90% points. Its count includes its share of the bonds, so a formally empty shell has one too.", "Energies are from the Fermi level, and states are counted down to −12 eV, or −17 for Tm 5d and C 2p. A shell may have gaps between its marks, so its centre is a mean and needn't be a level. Weight in a distant band can pull a mark far out, and the centre too.", "Densities of states are of both spins, and are converged to about 5%, except beside narrow peaks and in dips. Those at the Fermi level are averaged over about 0.1 eV, so beside a steep edge they take in its tail.", "The rest of the states lies in shells that aren't named, such as most elements' outer s, or in no orbital, as between the atoms. Most metals' empty p shells aren't projected on, so their neighbours' counts and shares take in part of that weight.", "The d shell of Tm is wide enough to take in part of the neighbours' states, so its weight in the filled states and at the Fermi level can be too high.", "The remaining notes are on the crystal's structure and ground state.", "Tm is calculated as trivalent, with its 4f electrons held in the core, so their moment and levels are left out. Its PAW file is pslibrary's, regenerated with an added f projector that was set by agreement with VASP.", "r²SCAN puts the magnetic metals Cr, Fe and Co too low in energy beside many of their compounds, so one that has been made can seem unstable, most of all where that element is among its competing phases.", "r²SCAN can give a metal moments that are too large, or that the real one lacks, and can choose the wrong order."], "structure": {"cell": {"a": 8.657, "c": 12.53}, "sites": [["Tm", "6c", 0, 0, 0.3404], ["Fe", "6c", 0, 0, 0.0967], ["Fe", "9d", 0.5, 0, 0.5], ["Fe", "18f", 0.2832, 0, 0], ["Fe", "18h", 0.1634, 0.8366, 0.1798], ["C", "9e", 0.5, 0, 0]], "relaxed_in": "r²SCAN", "starting_structure": "a calculated one from the Materials Project"}, "values": {"filled_shells": {"Tm 5d": {"electrons_per_atom": 2.3, "centre_eV": -2.87, "lower_mark_eV": null, "upper_mark_eV": -0.5}, "Fe 3d": {"electrons_per_atom": 6.7, "centre_eV": -2.64, "lower_mark_eV": -4.7, "upper_mark_eV": -0.9}, "C 2p": {"electrons_per_atom": 3.5, "centre_eV": -4.6, "lower_mark_eV": -6.3, "upper_mark_eV": -1.4}}, "states_at_the_fermi_level_per_eV_per_atom": 0.52, "mean_states_per_eV_per_atom_in_ranges_from_the_fermi_level": {"−1.5 to 0 eV": 0.99, "−0.3 to 0 eV": 0.53, "0 to 0.3 eV": 0.49, "0 to 1.5 eV": 0.66}, "shares_at_the_fermi_level_percent": {"Fe 3d": 61, "C 2p": 16, "Tm 5d": 8, "the rest": 14}, "states_at_the_fermi_level_per_eV_per_atom_of_its_element": {"Tm 5d": 0.49, "Fe 3d": 0.41, "C 2p": 0.62}}, "ground_state": {"method": "r²SCAN", "program": "our DFT code", "energy_above_hull_meV_per_atom": 50, "magnetic_order_without_4f_moments": "ferromagnetic"}, "notes_on_the_results": {"notes": ["Part of Tm 5d lies far down, among the s bands, which pull its lower mark down to −8.2 eV, so that isn't given as a value.", "Within 1.5 eV of the Fermi level the density of states, per eV and atom and averaged over about 0.1 eV, is highest (1.60) at −1.40 eV. Within 1.5 eV of the Fermi level it is lowest (0.47) at +0.25 eV."]}, "run_times": {"this_property": ["Our DFT code, r²SCAN single point with density of states (22 atoms, 6×6×6 k-mesh, 10×10×10 k-mesh for the density of states, spin-polarised): 2.0 min on 16 vCPUs (AMD EPYC)."]}}